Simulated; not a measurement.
{"formula": "C5H6AgNO3", "space_group": "P2_1/c", "property": "band gap under pressure", "method": {"name": "r²SCAN+rVV10, from cells of slightly less and more volume with the shape and atoms relaxed, at 0 K", "program": "dft", "known_error": "In our tests of r²SCAN on nine mostly stiff crystals without moments, the gap's dE/d ln V was on average 1.0 eV from the measured one and its dE/dP 7 meV per GPa, though a soft crystal's error per GPa can be many times that."}, "notes": ["Its molecules, chains or layers are only weakly bound to one another, so the modulus, and any slope per GPa, is rough.", "The remaining notes are on the crystal's structure and ground state.", "r²SCAN+rVV10 puts Cu's and Ag's filled d levels too high, so such a compound's gap is typically 0.6 to 1.1 eV too narrow, and can close."], "caution": "Some of these results are doubtful; see the notes after them.", "values": {"gap_slope_with_pressure_meV_per_GPa": null, "gap_slope_with_log_volume_eV": null, "least_direct_gap_slope_with_log_volume_eV": 0.73, "hydrostatic_bulk_modulus_GPa": 15.9}, "structure": {"cell": {"a": 7.282, "b": 5.072, "c": 16.967, "beta": 111.45}, "sites": [["Ag", "4e", 0.0609, 0.223, 0.0505], ["C", "4e", 0.1777, 0.0391, 0.8319], ["C", "4e", 0.2211, 0.1149, 0.7544], ["C", "4e", 0.2902, 0.2585, 0.3989], ["C", "4e", 0.3576, 0.7245, 0.5896], ["C", "4e", 0.4447, 0.1392, 0.3657], ["O", "4e", 0.1422, 0.0205, 0.6827], ["O", "4e", 0.2396, 0.6569, 0.0261], ["O", "4e", 0.335, 0.499, 0.6156], ["N", "4e", 0.3601, 0.1957, 0.276], ["H", "4e", 0.0185, 0.0497, 0.8166], ["H", "4e", 0.1898, 0.1033, 0.4018], ["H", "4e", 0.2236, 0.6649, 0.3489], ["H", "4e", 0.3594, 0.16, 0.9624], ["H", "4e", 0.4032, 0.1094, 0.2313], ["H", "4e", 0.4661, 0.572, 0.8777]], "relaxed_in": "r²SCAN+rVV10", "starting_structure": "a measured one from the Crystallography Open Database"}, "ground_state": {"method": "r²SCAN+rVV10", "program": "dft", "energy_above_hull_meV_per_atom": 188, "band_gap_eV": 3.57, "magnetic_order": "none"}, "notes_on_the_results": {"notes": ["With 2% less and more volume (steps of 0.02 in ln V), and the shape and atoms relaxed, the pressure changes by +0.36 and −0.28 GPa, which is a bulk modulus of 15.9 GPa. Each 1% of volume changes a by 0.19%, b by 0.66% and c by 0.26%, and the angles too.", "The r²SCAN+rVV10 gap changes by −3 meV when squeezed and by −8 meV when stretched. Those make no single slope, as the top of the valence bands moves to another k-point when squeezed. The squeezed side alone gives a dE/d ln V of 0.13 eV and the stretched side −0.41, and neither counts as a result.", "The least direct gap changes by −15 meV when squeezed and by +14 meV when stretched, so its dE/d ln V is 0.73 eV and its dE/dP is −45.7 meV per GPa.", "A slope of under 1 eV in the volume is within the method's error, so even its sign is unsure.", "The remaining notes are on the crystal's structure and ground state.", "Its volume ends 8% smaller than in the measured structure from which it began. The calculation leaves out thermal and zero-point expansion."]}, "run_times": {"this_property": ["r²SCAN+rVV10 relaxation in a fixed cell, 7 runs (64 atoms, 72 k-points): from 34 s (1 step) to 2.4 min (9 steps) on 16 vCPUs, summing to 11 min.", "r²SCAN+rVV10 single point with band energies, 3 runs (64 atoms, 18 k-points): from 18 s (bands at 30 k-points) to 22 s (bands at 31 k-points) on 16 vCPUs (Intel Xeon), summing to 58 s.", "Together these used 3.2 vCPU-hours."]}}